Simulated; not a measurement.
{"formula": "Cs3MgF5", "space_group": "I4/mcm", "property": "refractive index and optical absorption", "method": {"name": "r²SCAN by independent particles, moved to HSE06's gap, without excitons, local fields, phonons or spin–orbit coupling", "program": "dft", "known_error": "In our tests on 54 crystals with direct gaps over 1.2 eV, it missed the refractive index measured below the gap by 3% on average, while Abbe numbers were about a quarter too high, and absorption near the edge was often only half the measured."}, "notes": ["The onsets rest on HSE06's gap, which is too narrow in such halides, and leave out excitons, which lower a real edge and so take back part of that error. In our tests on five, that gap lay from 1.5 eV under the measured edge of absorption to 0.3 above it.", "The remaining notes are on the crystal's structure and ground state.", "The gap of a halide in r²SCAN is typically 25 to 35% too narrow, by our tests."], "structure": {"cell": {"a": 7.968, "c": 12.624}, "sites": [["Cs", "4a", 0, 0, 0.25], ["Cs", "8h", 0.1789, 0.6789, 0], ["Mg", "4b", 0, 0.5, 0.25], ["F", "4c", 0, 0, 0], ["F", "16l", 0.1318, 0.6318, 0.3385]], "relaxed_in": "r²SCAN", "starting_structure": "a calculated one from the Alexandria database"}, "values": {"refractive_index_at_long_wavelengths": 1.48, "electronic_permittivity": 2.2, "refractive_index_at_589_nm": 1.49, "birefringence_at_long_wavelengths": 0.001, "birefringence_at_589_nm": 0.001, "abbe_number": 82, "onset_of_direct_absorption_at_1_per_μm_eV": 8.65, "onset_above_band_gap_eV": 1.59, "onset_of_direct_absorption_at_10_per_μm_eV": 9.13, "direct_absorption_at_589_nm_per_μm": 0, "efficiency_of_an_ideal_solar_cell_0.5_μm_thick_by_direct_absorption_percent": 0.0}, "ground_state": {"method": "r²SCAN", "program": "dft", "energy_above_hull_meV_per_atom": 48, "magnetic_order": "none"}, "notes_on_the_results": {"notes": ["Every transition is moved up by 1.16 eV, which makes the least direct gap 7.06 eV, as in HSE06. That is also its band gap.", "The transition across r²SCAN's least direct gap, at Γ, is weak: its Kane energy 2|p|²/m is 0.21 eV, as a mean over polarisations (0.32 across c and 0.00 along c). That is summed over the 2 transitions within about 0.03 eV of the lowest. The first transition at that point whose mean Kane energy is 1 eV or more lies 1.63 eV higher.", "Direct absorption that is under 1 per μm, but can still matter in a thick piece, begins at the least direct gap of 7.06 eV.", "The polarisations' onsets lie close together: their spread, from where one reaches 1 per μm to where all do, is 0.01 eV.", "Up to 14 eV, the mean ε₂, smoothed by 0.1 eV, has a peak of 2.0 at 10.3 eV."]}, "run_times": {"this_property": ["HSE06 single point with band energies (18 atoms, 16 k-points, bands at 2 k-points): 10 s on 16 vCPUs (AMD EPYC).", "r²SCAN single point with independent-particle optics (18 atoms, 75 k-points, 153 bands, k·p interpolation between the k-points): 99 s on 4 vCPUs (Intel Xeon).", "r²SCAN single point with independent-particle optics (18 atoms, 75 k-points, 1 k-point for the optics, 49 empty bands): 25 s on 4 vCPUs (Intel Xeon).", "Together these used 11 vCPU-minutes."]}}